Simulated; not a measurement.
{"material": "Pm-3m YB₆(111) on P-62m TaN(10-10)", "family": "joints between two conductors", "design": {"substrate": "TaN", "film": "YB6", "fit": 1}, "method": "One abrupt interface between two stoichiometric slabs in vacuum, at 0 K, with the film strained to the substrate. Indices are on the axes of each space group's standard setting. Each crystal was relaxed beforehand in r²SCAN+rVV10 in VASP. The learned potential PET-MAD ranked its faces and endings, and with D3 chose the arrangement, and but for magnetic metals and some other magnets set the film's thinning and inner displacements and each slab's far face, which DFT holds as they are. r²SCAN+rVV10 in our DFT code (PAW, 480 eV, dipole correction) relaxed up to 6 Å on each side of the interface, and the same atoms of each slab alone, for up to three pairs of endings. The values are those of the pair with the highest work of separation less the cost of its two cuts, which is the potential's less what the bare slabs gain in DFT.", "check_against_measurements": {"summary": "The works were compared with published values for 30 pairs. The 6 pairs of solid elements, whose values rest on estimated surface energies, were 0.27 J/m² off (root mean square), but the 24 of a metal on a carbide, nitride or boride, mostly measured as liquid drops and then raised by 28% (the median by which the solid metals' calculated surface energies exceed their liquids' measured surface tensions), were 1.3 J/m² too high on average, and their differences hardly beat predicting none (1.15 against 1.26 J/m²). The work functions of 41 faces, nearly all of elements, were 0.31 eV off, and 0.11 eV too low on average. Works between other compounds, and the distance, are unchecked. About a fifth of the library was added after this comparison: most of its magnets, ordered alloys and semimetals, every crystal of over 24 atoms, and those with Pr, Nd or a noble gas.", "properties": {"work of separation": {"bar": "missed, with an error in a change of 1.18 J/m², against a bar of 0.45 and 1.44 for predicting no change", "least_change_taken_as_resolved": "1.45 J/m²"}, "contact potential": {"bar": "missed, with an error in a change of 0.41 eV, against a bar of 0.30 and 0.82 for predicting no change", "least_change_taken_as_resolved": "0.45 eV"}}}, "warnings": ["Nothing tests how far the two crystals would react in time, or whether this interface could be grown. Other faces, endings or oxygen contents can give very different values."], "substrate": {"formula": "TaN", "space_group": "P-62m", "lattice_lengths_A": [5.193, 5.193, 2.905], "face": "(10-10)", "cells_in_the_ending": 1, "outer_planes_before_relaxing": "TaN, TaN at 1.6 Å, TaN at 2.9 Å", "on_the_relaxed_bare_face": "each element's outermost atom lies at a depth of 0.0 Å for Ta and 0.1 Å for N", "bare_work_function_eV": 3.79}, "film": {"formula": "YB6", "space_group": "Pm-3m", "lattice_lengths_A": [4.086, 4.086, 4.086], "face": "(111)", "cells_in_the_ending": 1, "outer_planes_before_relaxing": "B₃, Y at 0.5 Å, B₃ at 0.9 Å, B₃ at 2.4 Å", "on_the_relaxed_bare_face": "each element's outermost atom lies at a depth of 0.0 Å for B and 0.6 Å for Y", "note": "The lattice lengths are the unstrained crystal's, and the bare levels the strained film's.", "bare_work_function_eV": 3.98}, "fit": "1 cell of YB₆(111) on 2 of TaN(10-10), with [1-10] along [0001], in 30.2 Å² and 71 atoms; the film is strained by +3.8% and +0.5% in the plane and −2.0% along its normal", "values": {"work_of_separation_J_per_m2": 3.63, "shortest_distance_across_A": 1.57, "contact_potential_eV": 0.19}, "standard_errors": {}, "definitions": {"work_of_separation_J_per_m2": "The energy to part the interface into two relaxed slabs, with the film still strained.", "shortest_distance_across_A": "The shortest distance between an atom of the substrate and one of the film.", "contact_potential_eV": "The film's work function less the substrate's, on the bare faces that join."}, "search": ["the learned potential PET-MAD, with D3's dispersion, relaxed 48 placings of 3 pairs of endings, and has a work of separation of 3.82 J/m² for this one", "TaN ends, before relaxing and in one cell of its face, in TaN, TaN at 1.6 Å, TaN at 2.9 Å", "YB₆ ends, before relaxing and in one cell of its face, in B₃, Y at 0.5 Å, B₃ at 0.9 Å, B₃ at 2.4 Å"], "other_endings": ["in the same DFT with TaN ending in TaN, TaN at 1.8 Å, which ranks 0.46 J/m² behind: contact potential −0.71 eV and work of separation 3.13 J/m², with a bare work function of 4.69 eV for TaN and B–N nearest across (its joined cell's furthest atom, of Y, moved 0.51 Å)", "in the same DFT with TaN ending in TaN, TaN at 1.4 Å, TaN at 3.0 Å, which ranks 0.47 J/m² behind: contact potential −0.64 eV and work of separation 3.07 J/m², with a bare work function of 4.62 eV for TaN and B–N nearest across (its joined cell's furthest atom, of B, moved 0.46 Å)"], "bonding": "shortest distance across 1.57 Å (B–N, the film's atom first); contacts within 1.17 times their covalent radii and 0.7 Å of both atoms' shortest: B–N 3.3 per nm² at 1.57 Å, B–Ta 23.2 per nm² at 2.28–2.71 Å, Y–N 3.3 per nm² at 2.33 Å", "structure": {"cell_A": [[-5.81, 0.0, 0.0], [-2.905, -5.193, 0.0], [0.0, 0.0, 38.4]], "symbols": "Ta N N Ta Ta N Ta N N Ta Ta N Ta N N Ta Ta N Ta N N Ta Ta N Ta N N Ta Ta N Ta N N Ta Ta N B B B Y B B B B B B Y B B B B B B Y B B B B B B Y B B B B B B Y B B B", "substrate_atoms": 36, "positions_from_the_learned_potential_A": [[-4.36, -4.96, 7.57], [-5.81, -3.5, 7.54], [-5.81, -0.96, 8.5], [-4.35, -2.54, 8.83], [-2.9, -0.0, 10.36], [-5.81, -3.15, 10.33], [-4.36, -2.6, 11.84], [-5.81, -1.02, 12.12], [-5.81, -3.62, 13.08], [-4.36, -0.0, 13.35], [-5.81, -2.61, 14.86], [-5.81, -0.58, 14.85], [-1.44, -0.0, 16.34], [-5.81, -3.63, 16.63], [-5.81, -0.98, 17.66], [-4.36, -2.59, 17.85], [-5.81, -5.02, 19.15], [-5.81, -3.08, 19.32], [-7.26, -4.96, 7.57], [-2.9, -3.5, 7.54], [-2.9, -0.96, 8.5], [-1.45, -2.54, 8.83], [-5.81, -0.0, 10.36], [-2.9, -3.15, 10.33], [-7.26, -2.6, 11.84], [-2.9, -1.02, 12.12], [-2.9, -3.62, 13.08], [-1.45, -0.0, 13.35], [-2.9, -2.6, 14.85], [-2.91, -0.57, 14.85], [-4.37, -0.0, 16.34], [-2.91, -3.61, 16.61], [-2.91, -1.02, 17.55], [-1.45, -2.59, 17.85], [-2.91, -5.14, 19.49], [-2.91, -3.13, 19.29], [-6.63, -3.26, 30.85], [-5.02, -3.26, 30.86], [-5.83, -1.87, 30.85], [-2.92, -1.42, 30.32], [-7.86, -4.09, 30.2], [-3.79, -4.09, 30.2], [-5.83, -0.38, 30.22], [-3.79, -5.14, 28.76], [-7.86, -5.14, 28.76], [-2.92, -3.63, 28.71], [-5.82, -3.19, 28.22], [-2.03, -0.7, 27.85], [-3.81, -0.7, 27.85], [-2.92, -2.24, 27.83], [-3.79, -1.72, 26.43], [-2.04, -1.72, 26.43], [-2.92, -0.2, 26.43], [-2.92, -4.71, 26.0], [-4.95, -2.48, 25.57], [-6.7, -2.48, 25.57], [-5.82, -4.0, 25.55], [-6.7, -3.46, 24.14], [-4.94, -3.46, 24.14], [-5.82, -1.93, 24.2], [-2.91, -0.95, 23.6], [-7.85, -4.21, 23.22], [-3.79, -4.21, 23.22], [-5.82, -0.54, 23.32], [-0.91, -0.13, 21.86], [-4.92, -0.13, 21.86], [-2.92, -3.75, 21.81], [-5.82, -2.69, 21.56], [-2.02, -0.94, 20.91], [-3.81, -0.93, 20.9], [-2.92, -2.47, 20.69]], "relaxed_positions_A": [[-4.36, -4.96, 7.57], [-5.81, -3.5, 7.54], [-5.81, -0.96, 8.5], [-4.35, -2.54, 8.83], [-2.9, -0.0, 10.36], [-5.81, -3.15, 10.33], [-4.36, -2.6, 11.84], [-5.81, -1.02, 12.12], [-5.81, -3.62, 13.08], [-4.36, 0.0, 13.35], [-5.81, -2.59, 14.84], [-5.81, -0.56, 14.85], [-1.44, 0.01, 16.34], [-5.81, -3.61, 16.6], [-5.81, -0.99, 17.64], [-4.37, -2.6, 17.85], [-5.81, -5.04, 19.14], [-5.81, -3.08, 19.29], [-7.26, -4.96, 7.57], [-2.9, -3.5, 7.54], [-2.9, -0.96, 8.5], [-1.45, -2.54, 8.83], [-5.81, -0.0, 10.36], [-2.9, -3.15, 10.33], [-7.26, -2.6, 11.84], [-2.9, -1.02, 12.12], [-2.9, -3.62, 13.08], [-1.45, 0.0, 13.35], [-2.91, -2.59, 14.84], [-2.91, -0.55, 14.84], [-4.37, 0.01, 16.34], [-2.91, -3.61, 16.61], [-2.91, -1.03, 17.53], [-1.44, -2.6, 17.85], [-2.9, -5.12, 19.46], [-2.91, -3.12, 19.29], [-6.63, -3.25, 30.9], [-5.01, -3.24, 30.9], [-5.82, -1.86, 30.9], [-2.91, -1.4, 30.36], [-7.85, -4.08, 30.24], [-3.79, -4.08, 30.24], [-5.82, -0.37, 30.27], [-3.78, -5.13, 28.81], [-7.86, -5.12, 28.81], [-2.92, -3.62, 28.76], [-5.82, -3.18, 28.27], [-2.03, -0.68, 27.89], [-3.8, -0.68, 27.89], [-2.92, -2.23, 27.87], [-3.79, -1.71, 26.48], [-2.04, -1.7, 26.48], [-2.92, -0.19, 26.47], [-2.92, -4.69, 26.05], [-4.94, -2.46, 25.6], [-6.69, -2.46, 25.6], [-5.82, -3.99, 25.58], [-6.7, -3.46, 24.17], [-4.94, -3.46, 24.16], [-5.82, -1.94, 24.2], [-2.91, -1.04, 23.59], [-7.84, -4.21, 23.24], [-3.79, -4.21, 23.24], [-5.82, -0.54, 23.33], [-0.91, -0.12, 21.86], [-4.91, -0.12, 21.86], [-2.91, -3.76, 21.8], [-5.82, -2.74, 21.59], [-2.02, -0.95, 20.93], [-3.8, -0.95, 20.93], [-2.91, -2.47, 20.72]], "largest_force_eV_per_A": 0.04}, "run_times": ["structure search with the learned potential PET-MAD and D3 (71 atoms): 203 s on 16 vCPUs (AMD EPYC).", "r²SCAN+rVV10 relaxation of a slab in our DFT code, 7 runs (35 to 71 atoms): 30 to 266 s each on 16 vCPUs (AMD EPYC, Intel Xeon).", "r²SCAN+rVV10 single point of a slab in our DFT code, 7 runs (35 to 71 atoms): 19 to 82 s each on 16 vCPUs (AMD EPYC, Intel Xeon)."]}